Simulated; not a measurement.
{"formula": "La2Rh2H5", "space_group": "Imma", "property": "electric field gradients and quadrupole couplings", "method": {"name": "r²SCAN", "program": "dft", "known_error": "In our tests on 74 crystals, 83 quadrupole couplings of various elements lay typically 10% from the measured ones, and within 25% four times in five, though small ones can be far off."}, "notes": ["The gradients are for atoms at rest. Vzz is the tensor's principal value of largest size. A coupling is the size of eQVzz/h, for the isotope's tabulated quadrupole moment Q (Stone, IAEA, INDC(NDS)-0833, 2021). A site's number counts its element's sites in the structure's order.", "Our tests had no ²H."], "caution": "Some of these results are doubtful; see the notes after them.", "structure": {"cell": {"a": 5.355, "b": 15.054, "c": 5.312}, "sites": [["La", "8h", 0, 0.1285, 0.5027], ["Rh", "4a", 0, 0, 0], ["Rh", "4e", 0, 0.25, 0.9972], ["H", "4c", 0.25, 0.25, 0.25], ["H", "8g", 0.25, 0.501, 0.25], ["H", "8h", 0, 0.1272, 0.9951]], "relaxed_in": "r²SCAN", "starting_structure": "a calculated one from the Alexandria database"}, "values": {"sites": {"La": {"Vzz_1e21_V_per_m2": -0.51, "asymmetry": 0.53, "Vzz_axis": "at 28° to the line to its nearest atom, an H", "isotope": "139La", "quadrupole_coupling_size_MHz": 2.53, "highest_NQR_line_MHz": 0.527}, "Rh1": {"Vzz_1e21_V_per_m2": null}, "Rh2": {"Vzz_1e21_V_per_m2": null}, "H1": {"Vzz_1e21_V_per_m2": 0.22, "asymmetry": 0.02, "isotope": "2H", "quadrupole_coupling_size_MHz": 0.015, "highest_NQR_line_MHz": 0.012}, "H2": {"Vzz_1e21_V_per_m2": 0.34, "asymmetry": 0.06, "isotope": "2H", "quadrupole_coupling_size_MHz": 0.023, "highest_NQR_line_MHz": 0.018}, "H3": {"Vzz_1e21_V_per_m2": 0.33, "asymmetry": 0.11, "isotope": "2H", "quadrupole_coupling_size_MHz": 0.023, "highest_NQR_line_MHz": 0.018}}}, "ground_state": {"method": "r²SCAN", "program": "dft", "energy_above_hull_meV_per_atom": 27, "magnetic_order": "none"}, "notes_on_the_results": {"notes": ["In 10²¹ V/m², Vzz comes out as +0.53 (asymmetry 0.06) at Rh1 and −3.5 (asymmetry 0.35) at Rh2. That isn't given as a value, since it changes much with the k-points.", "At La, a coarser mesh of k-points changes the gradient by 18%.", "At H1, H2 and H3, a coarser mesh of k-points may change the gradient by up to a quarter, or by 0.04 × 10²¹ V/m² where it is small."]}, "run_times": {"this_property": ["r²SCAN single point with electric field gradients, 2 runs (18 atoms): 13 s (400 k-points) and 29 s (864 k-points) on 16 vCPUs (Intel Xeon)."]}}